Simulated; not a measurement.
{"subject": "A step of wet etching: the Si–O bond of Si(CH₃)₂(OH)–OSiH₃, attacked in water by HF, with 3 further water molecules", "context": "The cluster is a free molecule that stands for one site of a low-k organosilicate, with no lattice to hold it. The etchant is met in dilute HF. Clusters and etchants are crossed systematically, so this needn't be a workable etch, and one step's rate isn't a film's etch rate.", "cluster_smiles": "C[Si:1](C)(O)[O:2][SiH3]", "etchant_smiles": "[FH:3]", "numbered_atoms": "1 is the centre, 2 leaves it, and 3 or an atom like it attacks. Protons on N, O, S and halogens are free to move, so the names are of the starting forms.", "total_charge": 0, "method": {"search": "A learned potential (OrbMol-v2), with a correction for the solvent that we fitted to DFT, searched at random for the complexes, intermediates and saddles, with protons passing directly or by way of the other molecules. It kept only paths on which the named etchant breaks the named bond, though a water may bind the centre too, and which leave the cluster's other bonds whole. So an attack by another of the molecules, on another bond or on a capping group may be faster. Most of that search ran on a quicker network that we taught to copy the potential, which then refined the lowest. All structures are closed shells, so no path by way of radicals, or of the solid's own electrons and holes, was searched.", "structures_and_vibrations": "B3LYP-D4 in PySCF, in a C-PCM continuum of water with SMD's radii (but at least 2 Å for metals), then converged the lowest candidates, followed each saddle downhill to both its ends by relaxations in short steps, and gave the vibrations, by differences of its forces. Its basis is def2-SVP on H to F, and def2-TZVP on heavier atoms without the main groups' f functions, with diffuse functions on N, chalcogens and halogens. Every structure, vibration and energy here is from DFT or beyond. ", "energies": "Final energies are single points by PySCF, in the def2-TZVPD basis with density fitting, in SMD's continuum of water at 25 °C, with SMD18's radii for Br and I and at least 2 Å for each metal. Elements past Kr have def2's scalar-relativistic core potentials, and there is no other relativity, no spin–orbit coupling and no counterpoise correction. The second continuum is C-PCM, with 1.2 times the van der Waals radii (1.32 Å for H, and at least 2.4 Å for metals) and no surface tensions. The values in a vacuum are on the same structures. There most ions with two or more negative charges don't bind their last electrons, which only the basis holds in. CCSD(T) is a composite estimate of its basis limit in a vacuum, with ωB97M-V's solvation energy added: Hartree–Fock in quadruple zeta, MP2's correlation extrapolated from triple and quadruple zeta (both by PySCF), and Psi4's DLPNO-CCSD(T) less its local MP2 in triple zeta, with its normal cut-offs, but for a tight one on pairs and looser ones on triples. The bases are jun-cc-pV(n+d)Z for H, B to F and Al to Cl, cc-pwCVnZ for the d block, and aug-cc-pwCVnZ less its highest diffuse shell for the heavier p block, with core potentials from Cu on. The d block's outer cores and the heavier p block's d shells are correlated, and other cores are frozen. On 14 small reactions of ours, the local approximation was 0.014 eV (0.6% of their mean size) from canonical CCSD(T) on average, and at most 0.04 eV (3%), and bound every complex a little too weakly.", "charges_and_bond_orders": "Charges, Wiberg's bond orders (both in intrinsic atomic orbitals) and frontier levels are ωB97M-V's in SMD. Atoms are numbered by their lines in that point's own structure, and angles are in degrees.", "free_energies": "A free energy adds to each method's energy the zero-point and thermal terms of a rigid rotor and harmonic oscillator, with Grimme's free-rotor entropy for soft modes, at 1 mol/L. Each state is the lowest arrangement that was found for it, with no symmetry number or entropy of conformers, so values are for one bond. Changes of conformer and of hydrogen bonds, the moves of protons away from an intermediate's centre or within the reactants' and products' complexes, and a metal's uptake of water are all taken to be fast.", "barriers_and_rates": "The barrier is the largest rise in free energy along the path, from the separate reactants, their complex, or any intermediate that is reached before that rise's top. B3LYP-D4, with estimated thermal terms, judges which minima off the path are so reached. But where such a minimum seemed deep enough to raise the barrier, and its way in lay within about 30 kJ/mol of that top, ωB97M-V at 25 °C settles it for all methods. Every method's barrier is along the path that is lowest by ωB97M-V, which needn't be its own lowest. Rates are Eyring's, with no tunnelling or recrossing. The continuum is that of pure water at 25 °C at every temperature, which is a rough stand-in for a hot or concentrated bath, and its own entropy is counted in the energy. Bringing molecules together costs a gas's entropy here, so a barrier from the separate reactants probably grows too fast with temperature, by roughly 15 kJ/mol in 100 K, and these rates give no reliable activation energy."}, "known_errors": "These calculations missed their check against measurements, in every method. On 31 measured rates of molecules in water, ωB97M-V's barriers are 13 kJ/mol (17%) off on average, which is over a hundredfold in rate. It orders 49 of 53 clearly different pairs of molecules' rates rightly, but its differences are about as far off as the measured ones are large. Against 19 etch rates of Si, Ge and their compounds, each taken as one site's barrier, it's 27 kJ/mol (30%) off, and orders only 16 of 21 clear pairs rightly, so it doesn't predict selectivities. Its 22 activation energies are 30 kJ/mol (51%) too low on average. No molecule tested an oxidation, fluoride's attack on Si, or any bond of Si or Ge but Si–O, and nothing tested HfO₂, ZrO₂, a low-k film or any III–V compound but AlN. For Si–O bonds, ωB97M-V's barriers are 13 kJ/mol (19%) too high on average for four methylsiloxanes with H₃O⁺ and OH⁻, but 30 (30%) too low against six etch rates of silica. In our own tests, three new searches in place of the one, with an earlier and less thorough way of following them up, moved 102 barriers by 4 kJ/mol (6%) on average, 13 of them by over 10, and by at most 26. Converging and vibrating the structures again in a triple-zeta basis on every atom moved 21 smaller cases' barriers by 1.2 kJ/mol (1.4%) on average, and by at most 4. The forces leave out the grid's response. Adding it, on a finer grid, moved 34 structures' free energies by 0.3 kJ/mol on average (0.4% of a typical barrier), and by at most 3.", "separate_reactants": {"about": "The zero of every level is the cluster alone at 1 mol/L, and the etchant together with its waters at 1 mol/L, each in the continuum.", "cluster": {"centre": "Si2", "centre's_charge": 1.73, "centre's_neighbours": [{"atoms": "Si2–O5", "group": "O(Si), which leaves", "length_ang": 1.656, "bond_order": 0.71, "charge": -1.01, "hydrogen_bonds_accepted": 0}, {"atoms": "Si2–C1", "group": "CH₃", "length_ang": 1.851, "bond_order": 0.82, "charge": -0.93, "angle_from_the_leaving_atom": 110}, {"atoms": "Si2–C3", "group": "CH₃", "length_ang": 1.852, "bond_order": 0.81, "charge": -0.93, "angle_from_the_leaving_atom": 107}, {"atoms": "Si2–O4", "group": "OH", "length_ang": 1.665, "bond_order": 0.75, "charge": -0.91, "hydrogen_bonds_accepted": 0, "angle_from_the_leaving_atom": 109}], "highest_filled_eV": -10.404, "lowest_empty_eV": 0.868}, "etchant_with_its_waters": {"molecules": "HF + 3 H₂O", "highest_filled_eV": -11.694}}, "mechanism": "associative: the centre takes a new group, and the bond breaks afterwards", "lowest_path_found": [{"point": "the reactants' complex", "molecules": "Si₂C₂H₁₀O₂ + HF + 3 H₂O", "free_energy_at_25_C_kJ_per_mol": {"ωB97M-V": 24.6, "PBE0-D3(BJ)": 19.8, "r²SCAN-D4": 19.2, "LC-ωPBE-D3(BJ)": 24.2, "CCSD(T)": 27.7, "ωB97M-V in C-PCM": 24.1}, "energy_without_thermal_terms_by_ωB97M-V_kJ_per_mol": -30.6, "centre": "Si2", "centre's_charge": 1.72, "centre's_neighbours": [{"atoms": "Si2–O5", "group": "O(Si), which leaves", "length_ang": 1.677, "bond_order": 0.67, "charge": -1.0, "hydrogen_bonds_accepted": 1}, {"atoms": "Si2–C1", "group": "CH₃", "length_ang": 1.854, "bond_order": 0.82, "charge": -0.93, "angle_from_the_leaving_atom": 108}, {"atoms": "Si2–C3", "group": "CH₃", "length_ang": 1.848, "bond_order": 0.83, "charge": -0.92, "angle_from_the_leaving_atom": 109}, {"atoms": "Si2–O4", "group": "OH", "length_ang": 1.656, "bond_order": 0.76, "charge": -0.89, "hydrogen_bonds_accepted": 1, "angle_from_the_leaving_atom": 107}], "imaginary_modes_counted_as_real_per_cm": ["19i"]}, {"point": "saddle 1", "what": "Between the two ends of its descents, Si2–F7 forms, H21 moves from F7 to O8, H22 moves from O8 to O9 and H25 moves from O9 to O4.", "unstable_mode_per_cm": "521i", "that_mode_mostly_changes": ["O8–H22", "O9–H22"], "free_energy_at_25_C_kJ_per_mol": {"ωB97M-V": 82.6, "PBE0-D3(BJ)": 84.2, "r²SCAN-D4": 73.8, "LC-ωPBE-D3(BJ)": 85.0, "CCSD(T)": 93.3, "ωB97M-V in C-PCM": 95.1}, "energy_without_thermal_terms_by_ωB97M-V_kJ_per_mol": 34.6, "centre": "Si2", "centre's_charge": 1.69, "centre's_neighbours": [{"atoms": "Si2–O5", "group": "O(Si), which leaves", "length_ang": 1.736, "bond_order": 0.59, "charge": -1.04, "hydrogen_bonds_accepted": 0}, {"atoms": "Si2–C1", "group": "CH₃", "length_ang": 1.87, "bond_order": 0.81, "charge": -0.91, "angle_from_the_leaving_atom": 98}, {"atoms": "Si2–C3", "group": "CH₃", "length_ang": 1.87, "bond_order": 0.81, "charge": -0.9, "angle_from_the_leaving_atom": 100}, {"atoms": "Si2–O4", "group": "OH", "length_ang": 1.711, "bond_order": 0.67, "charge": -0.84, "hydrogen_bonds_accepted": 1, "angle_from_the_leaving_atom": 92}, {"atoms": "Si2–F7", "group": "F", "length_ang": 2.096, "bond_order": 0.24, "charge": -0.62, "hydrogen_bonds_accepted": 2, "angle_from_the_leaving_atom": 172}], "other_changing_bonds": [{"atoms": "O4–H25", "length_ang": 1.555, "bond_order": 0.17}, {"atoms": "F7–H21", "length_ang": 1.478, "bond_order": 0.17}, {"atoms": "O8–H21", "length_ang": 1.022, "bond_order": 0.66}, {"atoms": "O8–H22", "length_ang": 1.238, "bond_order": 0.39}, {"atoms": "O9–H22", "length_ang": 1.181, "bond_order": 0.45}, {"atoms": "O9–H25", "length_ang": 1.024, "bond_order": 0.66}]}, {"point": "intermediate 1", "what": "an adduct", "molecules": "Si₂C₂H₁₁O₂F + 3 H₂O", "free_energy_at_25_C_kJ_per_mol": {"ωB97M-V": 73.1, "PBE0-D3(BJ)": 77.7, "r²SCAN-D4": 71.5, "LC-ωPBE-D3(BJ)": 76.1, "CCSD(T)": 79.3, "ωB97M-V in C-PCM": 78.5}, "energy_without_thermal_terms_by_ωB97M-V_kJ_per_mol": 14.2, "centre": "Si2", "centre's_charge": 1.72, "centre's_neighbours": [{"atoms": "Si2–O5", "group": "O(Si), which leaves", "length_ang": 1.792, "bond_order": 0.51, "charge": -1.02, "hydrogen_bonds_accepted": 1}, {"atoms": "Si2–C1", "group": "CH₃", "length_ang": 1.872, "bond_order": 0.81, "charge": -0.91, "angle_from_the_leaving_atom": 94}, {"atoms": "Si2–C3", "group": "CH₃", "length_ang": 1.875, "bond_order": 0.81, "charge": -0.91, "angle_from_the_leaving_atom": 95}, {"atoms": "Si2–O4", "group": "OH₂", "length_ang": 1.813, "bond_order": 0.52, "charge": -0.7, "hydrogen_bonds_accepted": 0, "angle_from_the_leaving_atom": 84}, {"atoms": "Si2–F7", "group": "F", "length_ang": 1.769, "bond_order": 0.45, "charge": -0.68, "hydrogen_bonds_accepted": 0, "angle_from_the_leaving_atom": 166}]}, {"point": "saddle 2", "what": "Between the two ends of its descents, H17 moves from O4 to O8.", "unstable_mode_per_cm": "343i", "that_mode_mostly_changes": ["O8–H17", "O4–H17"], "free_energy_at_25_C_kJ_per_mol": {"ωB97M-V": 71.1, "PBE0-D3(BJ)": 73.4, "r²SCAN-D4": 66.3, "LC-ωPBE-D3(BJ)": 72.7, "CCSD(T)": 78.7, "ωB97M-V in C-PCM": 76.7}, "energy_without_thermal_terms_by_ωB97M-V_kJ_per_mol": 16.4, "note": "By ωB97M-V, with the thermal terms, it lies under a neighbouring minimum, and so is no barrier from that side.", "centre": "Si2", "centre's_charge": 1.72, "centre's_neighbours": [{"atoms": "Si2–O5", "group": "O(Si), which leaves", "length_ang": 1.804, "bond_order": 0.5, "charge": -1.02, "hydrogen_bonds_accepted": 1}, {"atoms": "Si2–C1", "group": "CH₃", "length_ang": 1.874, "bond_order": 0.8, "charge": -0.91, "angle_from_the_leaving_atom": 93}, {"atoms": "Si2–C3", "group": "CH₃", "length_ang": 1.877, "bond_order": 0.8, "charge": -0.91, "angle_from_the_leaving_atom": 95}, {"atoms": "Si2–O4", "group": "OH₂", "length_ang": 1.786, "bond_order": 0.55, "charge": -0.73, "hydrogen_bonds_accepted": 0, "angle_from_the_leaving_atom": 85}, {"atoms": "Si2–F7", "group": "F", "length_ang": 1.779, "bond_order": 0.44, "charge": -0.68, "hydrogen_bonds_accepted": 0, "angle_from_the_leaving_atom": 168}], "other_changing_bonds": [{"atoms": "O4–H17", "length_ang": 1.159, "bond_order": 0.46}, {"atoms": "O8–H17", "length_ang": 1.261, "bond_order": 0.37}]}, {"point": "intermediate 2", "what": "an adduct", "molecules": "Si₂C₂H₁₀O₂F⁻ + H₃O⁺ + 2 H₂O", "free_energy_at_25_C_kJ_per_mol": {"ωB97M-V": 76.4, "PBE0-D3(BJ)": 78.0, "r²SCAN-D4": 71.4, "LC-ωPBE-D3(BJ)": 78.9, "CCSD(T)": 83.8, "ωB97M-V in C-PCM": 84.3}, "energy_without_thermal_terms_by_ωB97M-V_kJ_per_mol": 15.3, "centre": "Si2", "centre's_charge": 1.71, "centre's_neighbours": [{"atoms": "Si2–O5", "group": "O(Si), which leaves", "length_ang": 1.907, "bond_order": 0.41, "charge": -0.98, "hydrogen_bonds_accepted": 1}, {"atoms": "Si2–C1", "group": "CH₃", "length_ang": 1.88, "bond_order": 0.79, "charge": -0.91, "angle_from_the_leaving_atom": 92}, {"atoms": "Si2–C3", "group": "CH₃", "length_ang": 1.877, "bond_order": 0.79, "charge": -0.91, "angle_from_the_leaving_atom": 91}, {"atoms": "Si2–O4", "group": "OH", "length_ang": 1.717, "bond_order": 0.67, "charge": -0.87, "hydrogen_bonds_accepted": 1, "angle_from_the_leaving_atom": 85}, {"atoms": "Si2–F7", "group": "F", "length_ang": 1.779, "bond_order": 0.45, "charge": -0.68, "hydrogen_bonds_accepted": 0, "angle_from_the_leaving_atom": 172}]}, {"point": "saddle 3", "what": "Between the two ends of its descents, Si2–O5 breaks and H24 moves from O9 to O5.", "unstable_mode_per_cm": "342i", "that_mode_mostly_changes": ["O5–H24", "O9–H24"], "free_energy_at_25_C_kJ_per_mol": {"ωB97M-V": 71.0, "PBE0-D3(BJ)": 72.6, "r²SCAN-D4": 65.7, "LC-ωPBE-D3(BJ)": 73.4, "CCSD(T)": 78.6, "ωB97M-V in C-PCM": 77.5}, "energy_without_thermal_terms_by_ωB97M-V_kJ_per_mol": 14.8, "note": "By ωB97M-V, with the thermal terms, it lies under a neighbouring minimum, and so is no barrier from that side.", "centre": "Si2", "centre's_charge": 1.71, "centre's_neighbours": [{"atoms": "Si2–O5", "group": "O(Si), which leaves", "length_ang": 1.957, "bond_order": 0.38, "charge": -0.95, "hydrogen_bonds_accepted": 1}, {"atoms": "Si2–C1", "group": "CH₃", "length_ang": 1.877, "bond_order": 0.8, "charge": -0.91, "angle_from_the_leaving_atom": 91}, {"atoms": "Si2–C3", "group": "CH₃", "length_ang": 1.875, "bond_order": 0.79, "charge": -0.91, "angle_from_the_leaving_atom": 90}, {"atoms": "Si2–O4", "group": "OH", "length_ang": 1.712, "bond_order": 0.68, "charge": -0.87, "hydrogen_bonds_accepted": 1, "angle_from_the_leaving_atom": 84}, {"atoms": "Si2–F7", "group": "F", "length_ang": 1.762, "bond_order": 0.46, "charge": -0.68, "hydrogen_bonds_accepted": 0, "angle_from_the_leaving_atom": 173}], "other_changing_bonds": [{"atoms": "O5–H24", "length_ang": 1.297, "bond_order": 0.34}, {"atoms": "O9–H24", "length_ang": 1.136, "bond_order": 0.5}]}, {"point": "the products' complex", "molecules": "SiC₂H₇OF + SiH₄O + 3 H₂O", "free_energy_at_25_C_kJ_per_mol": {"ωB97M-V": 11.6, "PBE0-D3(BJ)": 10.3, "r²SCAN-D4": 9.5, "LC-ωPBE-D3(BJ)": 14.8, "CCSD(T)": 12.3, "ωB97M-V in C-PCM": 11.4}, "energy_without_thermal_terms_by_ωB97M-V_kJ_per_mol": -43.6, "centre": "Si2", "centre's_charge": 1.78, "centre's_neighbours": [{"atoms": "Si2–O5", "group": "OH(Si), which leaves", "length_ang": 4.16, "bond_order": 0, "charge": -0.91, "hydrogen_bonds_accepted": 1}, {"atoms": "Si2–C1", "group": "CH₃", "length_ang": 1.845, "bond_order": 0.83, "charge": -0.93}, {"atoms": "Si2–C3", "group": "CH₃", "length_ang": 1.848, "bond_order": 0.82, "charge": -0.94}, {"atoms": "Si2–O4", "group": "OH", "length_ang": 1.648, "bond_order": 0.77, "charge": -0.9, "hydrogen_bonds_accepted": 1}, {"atoms": "Si2–F7", "group": "F", "length_ang": 1.641, "bond_order": 0.6, "charge": -0.6, "hydrogen_bonds_accepted": 0}]}], "barrier": {"at_25_C_kJ_per_mol": {"ωB97M-V": 82.6, "PBE0-D3(BJ)": 84.2, "r²SCAN-D4": 73.8, "LC-ωPBE-D3(BJ)": 85.0, "CCSD(T)": 93.3, "ωB97M-V in C-PCM": 95.1}, "range_over_the_methods_kJ_per_mol": 21.3, "that_range_as_percent_of_ωB97M-V's_barrier": 26, "by_ωB97M-V_it_runs": "from the separate reactants to saddle 1", "its_parts_by_ωB97M-V_kJ_per_mol": {"energy_in_a_vacuum": 59.1, "the_continuum": -24.4, "zero_point_energy": -0.2, "thermal_enthalpy": 1.1, "minus_T_times_entropy": 47.1}, "the_same_rise_by_the_structures'_B3LYP-D4_kJ_per_mol": 89.5}, "rates": [{"celsius": 25, "barrier_by_ωB97M-V_kJ_per_mol": 82.6, "log10_of_the_rate_per_second_with_1_mol_per_L_of_etchant": {"ωB97M-V": -1.7, "PBE0-D3(BJ)": -2.0, "r²SCAN-D4": -0.1, "LC-ωPBE-D3(BJ)": -2.1, "CCSD(T)": -3.6, "ωB97M-V in C-PCM": -3.9}, "log10_of_the_dilute_rate_constant_from_the_separate_reactants_by_ωB97M-V_L_per_mol_s": -1.7}, {"celsius": 80, "barrier_by_ωB97M-V_kJ_per_mol": 92.6, "log10_of_the_rate_per_second_with_1_mol_per_L_of_etchant": {"ωB97M-V": -0.8, "PBE0-D3(BJ)": -1.1, "r²SCAN-D4": 0.5, "LC-ωPBE-D3(BJ)": -1.2, "CCSD(T)": -2.4, "ωB97M-V in C-PCM": -2.7}}], "another_path": {"mechanism": "associative: the centre takes a new group, and the bond breaks afterwards", "points": ["the reactants' complex", {"point": "saddle 4", "what": "Between the two ends of its descents, Si2–F7 forms, H24 moves from O9 to O8, H25 moves from O10 to O9 and H26 moves from F7 to O10.", "unstable_mode_per_cm": "548i", "that_mode_mostly_changes": ["O8–H24", "O9–H24"], "free_energy_at_25_C_kJ_per_mol": {"ωB97M-V": 83.5, "PBE0-D3(BJ)": 82.9, "r²SCAN-D4": 73.5, "LC-ωPBE-D3(BJ)": 84.9, "CCSD(T)": 95.1, "ωB97M-V in C-PCM": 92.8}, "energy_without_thermal_terms_by_ωB97M-V_kJ_per_mol": 29.2, "centre": "Si2", "centre's_charge": 1.7, "centre's_neighbours": [{"atoms": "Si2–O5", "group": "O(Si), which leaves", "length_ang": 1.761, "bond_order": 0.55, "charge": -1.04, "hydrogen_bonds_accepted": 0}, {"atoms": "Si2–C1", "group": "CH₃", "length_ang": 1.879, "bond_order": 0.79, "charge": -0.91, "angle_from_the_leaving_atom": 96}, {"atoms": "Si2–C3", "group": "CH₃", "length_ang": 1.877, "bond_order": 0.8, "charge": -0.9, "angle_from_the_leaving_atom": 97}, {"atoms": "Si2–O4", "group": "OH", "length_ang": 1.723, "bond_order": 0.65, "charge": -0.85, "hydrogen_bonds_accepted": 1, "angle_from_the_leaving_atom": 88}, {"atoms": "Si2–F7", "group": "F", "length_ang": 1.932, "bond_order": 0.34, "charge": -0.66, "hydrogen_bonds_accepted": 1, "angle_from_the_leaving_atom": 170}], "other_changing_bonds": [{"atoms": "O8–H24", "length_ang": 1.224, "bond_order": 0.41}, {"atoms": "O9–H24", "length_ang": 1.195, "bond_order": 0.43}, {"atoms": "O9–H25", "length_ang": 1.024, "bond_order": 0.66}, {"atoms": "O10–H25", "length_ang": 1.56, "bond_order": 0.18}]}, "intermediate 2", "saddle 3", "the products' complex"], "barrier_at_25_C_kJ_per_mol": {"ωB97M-V": 83.5, "PBE0-D3(BJ)": 82.9, "r²SCAN-D4": 73.5, "LC-ωPBE-D3(BJ)": 84.9, "CCSD(T)": 95.1, "ωB97M-V in C-PCM": 92.8}}, "net_reaction": {"about": "That bond's reaction with the neutral reagent, between separate molecules in the continuum with no explicit water, each at 1 mol/L but for water, which is pure. Against eight measured equilibria, ωB97M-V's net reactions are 28 kJ/mol (109%) too favourable for the four in which HF replaces a borate's OH, and 6 (47%) off on average for the rest. Against the NBS tables (Wagman et al., J. Phys. Chem. Ref. Data 11, Suppl. 2, 1982), ωB97M-V in SMD hydrates a lone HF 14 kJ/mol (43%) too weakly, and a water 4 kJ/mol (16%) too strongly, which by itself makes the side with HF too high.", "smiles": "C[Si](C)(O)O[SiH3] + F >> C[Si](C)(O)F + O[SiH3]", "free_energy_at_25_C_kJ_per_mol": {"ωB97M-V": -35.9, "PBE0-D3(BJ)": -33.6, "r²SCAN-D4": -38.2, "LC-ωPBE-D3(BJ)": -32.8, "CCSD(T)": -33.4, "ωB97M-V in C-PCM": -32.7}, "energy_without_thermal_terms_by_ωB97M-V_kJ_per_mol": -30.5}, "starts_in_the_search": 8945, "series": ["Si–OSiH₃, with OH or CH₃ on the centre, in which what changes is the number of CH₃ groups on the centre", "Si(CH₃)₂(OH)–OSiH₃ with each etchant"], "structures_ang": {"the separate cluster": ["C 1.816 -0.367 -0.385", "Si -0.008 -0.113 -0.574", "C -0.929 -1.588 -1.212", "O -0.174 1.186 -1.602", "O -0.674 0.280 0.891", "Si -0.570 1.307 2.169", "H 2.277 -0.633 -1.350", "H 2.020 -1.183 0.328", "H 2.305 0.546 -0.009", "H -0.834 -2.437 -0.515", "H -0.529 -1.900 -2.190", "H -2.001 -1.363 -1.333", "H -1.065 1.419 -1.903", "H 0.836 1.416 2.635", "H -1.414 0.773 3.263", "H -1.056 2.657 1.786"], "the reactants' complex": ["C 1.185 -1.989 1.536", "Si 0.925 -0.874 0.078", "C 1.968 -1.281 -1.392", "O 1.225 0.708 0.462", "O -0.690 -0.961 -0.366", "Si -1.990 -1.957 -0.120", "F -2.460 2.481 0.436", "O -0.505 1.765 2.222", "O -1.491 1.490 -1.517", "O 1.020 2.474 -1.633", "H 2.240 -1.961 1.854", "H 0.561 -1.680 2.389", "H 0.935 -3.033 1.284", "H 1.744 -0.602 -2.231", "H 3.039 -1.190 -1.149", "H 1.778 -2.315 -1.725", "H 0.640 1.126 1.152", "H -1.726 -3.294 -0.706", "H -2.259 -2.102 1.331", "H -3.152 -1.331 -0.790", "H -2.052 2.061 -0.426", "H -1.240 2.092 1.659", "H -0.193 2.543 2.710", "H -0.616 1.947 -1.659", "H -1.239 0.586 -1.225", "H 1.120 3.387 -1.324", "H 1.231 1.909 -0.850"], "saddle 1": ["C -0.842 -2.072 0.061", "Si 0.169 -0.549 -0.333", "C 1.863 -0.302 0.420", "O -0.665 0.845 -0.869", "O 0.625 -0.968 -1.955", "Si 1.242 -2.214 -2.798", "F -0.507 0.190 1.508", "O 0.296 2.417 2.267", "O -0.291 3.213 0.069", "O -3.123 0.685 1.462", "H -0.238 -2.974 -0.143", "H -1.716 -2.116 -0.611", "H -1.195 -2.121 1.098", "H 2.649 -0.767 -0.194", "H 2.086 0.775 0.495", "H 1.915 -0.719 1.437", "H -0.661 0.883 -1.838", "H 0.196 -3.219 -3.135", "H 2.314 -2.916 -2.039", "H 1.822 -1.708 -4.069", "H 0.034 1.451 2.060", "H 0.022 2.926 1.171", "H 1.258 2.429 2.399", "H -1.131 3.701 0.091", "H -0.483 2.300 -0.352", "H -3.480 0.354 2.299", "H -2.158 0.477 1.500"], "intermediate 1": ["C -2.003 -1.107 -1.551", "Si -1.325 0.507 -0.891", "C -0.897 1.964 -1.992", "O -1.188 0.715 0.905", "O 0.353 -0.109 -0.767", "Si 1.840 0.569 -0.762", "F -2.945 1.146 -0.578", "O 0.109 -0.762 2.405", "O 0.520 -2.578 0.398", "O 2.515 0.369 3.015", "H -1.279 -1.617 -2.204", "H -2.223 -1.785 -0.708", "H -2.943 -0.955 -2.103", "H -1.784 2.360 -2.508", "H -0.140 1.698 -2.746", "H -0.480 2.784 -1.380", "H -0.593 0.094 1.553", "H 1.858 1.866 -0.034", "H 2.787 -0.359 -0.089", "H 2.335 0.812 -2.143", "H -2.011 0.977 1.350", "H 0.300 -1.543 1.829", "H 0.991 -0.373 2.637", "H 0.427 -1.762 -0.154", "H -0.271 -3.104 0.203", "H 2.838 0.140 3.901", "H 3.208 0.052 2.413"], "saddle 2": ["C -2.005 -1.106 -1.518", "Si -1.315 0.511 -0.868", "C -0.902 1.958 -1.989", "O -1.143 0.721 0.898", "O 0.374 -0.119 -0.796", "Si 1.853 0.573 -0.797", "F -2.944 1.153 -0.557", "O 0.087 -0.760 2.363", "O 0.540 -2.550 0.410", "O 2.442 0.349 3.036", "H -1.292 -1.619 -2.181", "H -2.214 -1.782 -0.672", "H -2.952 -0.954 -2.058", "H -1.796 2.355 -2.492", "H -0.161 1.684 -2.756", "H -0.469 2.780 -1.393", "H -0.530 0.032 1.599", "H 1.866 1.870 -0.068", "H 2.815 -0.344 -0.130", "H 2.341 0.824 -2.180", "H -1.958 1.018 1.335", "H 0.286 -1.545 1.783", "H 0.967 -0.367 2.618", "H 0.450 -1.746 -0.164", "H -0.236 -3.093 0.208", "H 2.742 0.099 3.924", "H 3.155 0.059 2.445"], "intermediate 2": ["C 0.076 -2.442 1.633", "Si -0.693 -1.208 0.441", "C -0.217 -1.224 -1.374", "O -1.792 -0.019 1.015", "O 0.656 0.087 0.813", "Si 1.423 0.447 2.221", "F -2.106 -2.251 0.153", "O 1.205 1.431 -3.211", "O 0.613 2.026 -0.738", "O -1.888 2.353 -0.270", "H -0.329 -3.454 1.486", "H -0.133 -2.153 2.678", "H 1.170 -2.487 1.518", "H -0.766 -0.431 -1.910", "H -0.486 -2.182 -1.844", "H 0.858 -1.045 -1.526", "H -2.695 -0.370 1.022", "H 2.570 -0.464 2.472", "H 0.509 0.368 3.390", "H 1.948 1.835 2.126", "H 0.686 1.161 -0.114", "H 2.074 1.768 -3.483", "H 1.268 0.466 -3.308", "H 0.842 1.781 -1.693", "H -0.379 2.265 -0.684", "H -2.484 2.257 -1.028", "H -1.931 1.482 0.214"], "saddle 3": ["C 1.372 2.516 -0.654", "Si 0.087 1.172 -0.907", "C 0.557 -0.429 -1.762", "O -1.475 1.345 -0.230", "O 0.537 0.376 0.822", "Si 0.964 1.108 2.236", "F -0.534 1.892 -2.391", "O 0.497 -3.667 -0.459", "O -0.455 -1.816 1.168", "O -2.804 -0.906 0.499", "H 2.322 2.104 -0.279", "H 1.022 3.261 0.081", "H 1.577 3.054 -1.592", "H 1.372 -0.958 -1.247", "H 0.860 -0.236 -2.802", "H -0.314 -1.105 -1.794", "H -0.059 -4.461 -0.511", "H 0.203 2.365 2.452", "H 0.668 0.171 3.349", "H 2.414 1.430 2.265", "H -2.063 1.806 -0.848", "H 0.516 -3.315 -1.364", "H -2.394 -0.033 0.258", "H 0.055 -0.818 0.982", "H -0.116 -2.514 0.530", "H -3.386 -0.721 1.252", "H -1.421 -1.622 0.944"], "the products' complex": ["C 1.350 -0.321 -2.470", "Si 1.016 -1.474 -1.069", "C -0.753 -1.925 -0.785", "O 1.723 -0.860 0.286", "O -1.005 1.791 0.530", "Si -1.904 2.259 -0.777", "F 1.799 -2.877 -1.408", "O 1.646 1.871 0.461", "O -1.637 -0.157 2.344", "O 0.663 -1.572 2.609", "H 0.830 0.636 -2.308", "H 2.429 -0.117 -2.562", "H 0.994 -0.748 -3.421", "H -1.187 -2.385 -1.687", "H -1.341 -1.028 -0.538", "H -0.848 -2.638 0.049", "H 1.800 0.896 0.431", "H -3.320 2.023 -0.414", "H -1.694 3.698 -1.082", "H -1.560 1.465 -1.983", "H -0.181 -1.047 2.593", "H 2.034 2.169 1.297", "H -0.007 1.873 0.507", "H -1.438 0.567 1.700", "H -1.944 0.295 3.145", "H 1.159 -1.241 3.372", "H 1.374 -1.152 1.180"], "saddle 4": ["C -0.561 1.040 1.048", "Si 0.409 0.763 -0.537", "C 1.233 2.200 -1.419", "O 0.797 -0.845 -1.020", "O -1.000 0.662 -1.589", "Si -2.134 1.624 -2.229", "F 1.994 0.553 0.547", "O -0.862 -2.633 -0.202", "O -0.245 -2.706 2.133", "O 1.784 -1.149 2.505", "H -1.430 1.693 0.868", "H -0.954 0.074 1.407", "H 0.045 1.475 1.856", "H 2.127 2.581 -0.907", "H 0.519 3.033 -1.534", "H 1.523 1.890 -2.438", "H 1.641 -1.129 -0.637", "H -2.536 2.723 -1.305", "H -3.351 0.828 -2.545", "H -1.673 2.263 -3.495", "H -0.223 -1.950 -0.613", "H -0.694 -3.483 -0.643", "H 0.037 -3.599 2.393", "H -0.545 -2.709 0.977", "H 0.558 -2.086 2.280", "H 1.873 -0.473 1.777", "H 1.670 -0.636 3.320"]}, "run_times": ["search by a learned potential (OrbMol-v2) plus a model of solvation (27 atoms): 924 s on 32 vCPUs (AMD EPYC).", "convergence of saddles, with the descents to their ends, by B3LYP-D4 in C-PCM water, in PySCF, 4 runs (27 atoms): 600 to 1,173 s each on 8 vCPUs (AMD EPYC).", "relaxation of the lowest candidates by B3LYP-D4 in C-PCM water, in PySCF, 6 runs (27 atoms): 51 to 512 s each on 8 vCPUs (AMD EPYC, Intel Xeon).", "vibrations by B3LYP-D4 in C-PCM water, in PySCF, 9 runs (16 to 27 atoms): 156 to 1,096 s each on 16 vCPUs (AMD EPYC, Intel Xeon).", "search by a learned potential (OrbMol-v2) plus a model of solvation, 3 runs (11 to 16 atoms): 17 to 238 s each on 16 vCPUs (AMD EPYC, Intel Xeon).", "relaxation of the lowest candidates by B3LYP-D4 in C-PCM water, in PySCF, 5 runs (2 to 16 atoms): 12 to 162 s each on 4 vCPUs (AMD EPYC).", "vibrations by B3LYP-D4 in C-PCM water, in PySCF, 4 runs (2 to 12 atoms): 7 to 175 s each on 4 vCPUs (AMD EPYC).", "search by a learned potential (OrbMol-v2) plus a model of solvation, 2 runs (2 to 6 atoms): 11 to 18 s each on 4 vCPUs (AMD EPYC).", "def2-TZVPD single points in PySCF, in four functionals in SMD water, and in ωB97M-V also in C-PCM and a vacuum, 13 runs (2 to 27 atoms): 11 to 941 s each on 4 vCPUs (AMD EPYC)."]}